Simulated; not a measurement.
{"formula": "CaMg14Co", "space_group": "P-6m2", "property": "Bader charges", "method": {"name": "r²SCAN, with Bader's analysis of the density", "program": "our DFT code", "known_error": "In our tests on over 100 crystals, our DFT code's and VASP's mean charges of an element differed by 0.01 e in the median, and by about 0.3 e at most, in perchlorates, where our DFT code's match a calculation with all the electrons."}, "notes": ["Sites are numbered by element in the order of the structure's list, and are given only where an element's atoms differ by 0.05 e or more.", "A Bader charge is not an oxidation state: in a salt it's usually smaller, and in an alloy it also counts how the atoms share the space.", "Our own script averages the atoms' charges, and gives any maximum of the density on a bond between two like atoms of a non-metal or metalloid to those atoms.", "The remaining notes are on the crystal's structure and ground state.", "r²SCAN puts the magnetic metals Cr, Fe and Co too low in energy beside many of their compounds, so one that has been made can seem unstable, most of all where that element is among its competing phases.", "r²SCAN can give a metal moments that are too large, or that the real one lacks, and can choose the wrong order."], "caution": "Some of these results are doubtful; see the notes after them.", "structure": {"cell": {"a": 6.409, "c": 10.205}, "sites": [["Ca", "1a", 0, 0, 0], ["Mg", "2h", "1/3", "2/3", 0.2399], ["Mg", "3j", 0.5056, 0.4944, 0], ["Mg", "3k", 0.4959, 0.5041, 0.5], ["Mg", "6n", 0.8371, 0.1629, 0.2694], ["Co", "1b", 0, 0, 0.5]], "relaxed_in": "r²SCAN", "starting_structure": "a calculated one from the Alexandria database"}, "values": {"mean_charges_e": null}, "ground_state": {"method": "r²SCAN", "program": "our DFT code", "energy_above_hull_meV_per_atom": 108, "magnetic_order": "ferromagnetic", "kind_of_order_is_decided_in_this_method": false}, "notes_on_the_results": {"notes": ["A run for this analysis departs from the ground state's: a moment differs by 0.24 μB. So one of the two isn't converged, or they are in different states. For that reason its figures, which follow, don't count as the crystal's values.", "Bader charges, in e, as each element's mean: Ca +1.14, Mg +0.24 and Co −3.92.", "The density has maxima away from the nuclei, whose 0.52 electrons per formula unit belong to no atom.", "Where an element's atoms differ, their charges by site are: Mg1 +0.25, Mg2 −0.34, Mg3 −0.20 to +0.15 and Mg4 +0.59 to +0.68.", "The atoms' regions have mean volumes, in Å³, of: Ca 15.9, Mg 20.5 and Co 55.3.", "The remaining notes are on the crystal's structure and ground state.", "Another structure of this formula, one from the Materials Project in space group Amm2, lies 5 meV per atom below the crystal.", "The magnetic order is undecided, since an order that lay near or below parallel spins in rougher runs has no final run on this structure.", "A distortion to a lower symmetry strains the crystal by up to 0.5% and shifts atoms by up to 0.03 Å, which is averaged out in the structure that is given."]}, "run_times": {"this_property": ["Our DFT code, r²SCAN single point with Bader charges (32 atoms, 288 k-points, spin-polarised): 12 min on 16 vCPUs (Intel Xeon)."]}}